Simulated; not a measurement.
{"formula": "Cs2Sb", "space_group": "Pnma", "property": "band gap", "method": {"name": "HSE06, without phonons or spin–orbit coupling, but for the values that name the coupling", "program": "dft", "known_error": "In our tests on 27 semiconductors to which it gave under 1 eV, HSE06 missed the measured gap by 0.2 eV on average."}, "notes": ["HSE06's band edges were sought on its k-mesh, at points where the ground state's bands lie at or near their edges, and where its own levels pointed to a narrower gap. So a place that symmetry doesn't fix is usually taken from those bands, and is only rough.", "The change that spin–orbit coupling makes to the gap is from HSE06 made self-consistent with it.", "In our tests on 16 gaps under 4 eV, HSE06 with the coupling was 0.2 eV narrower than measured on average, and it can be 1 eV narrower in an ionic crystal.", "Coordinates of k are in the reciprocal axes of the conventional cell."], "caution": "The crystal's structure or ground state is in some doubt; see the notes after the results.", "structure": {"cell": {"a": 16.051, "b": 6.346, "c": 11.129}, "sites": [["Cs", "4c", 0.0048, 0.25, 0.1727], ["Cs", "4c", 0.207, 0.25, 0.9123], ["Cs", "4c", 0.255, 0.25, 0.245], ["Cs", "4c", 0.4416, 0.25, 0.918], ["Sb", "4c", 0.1665, 0.25, 0.569], ["Sb", "4c", 0.347, 0.25, 0.5959]], "relaxed_in": "r²SCAN+rVV10", "starting_structure": "a measured one from the Crystallography Open Database"}, "values": {"band_gap_eV": 0.88, "gap_type": "indirect", "valence_top_at": "near k = (0.37, 0.26, 0)", "conduction_bottom_at": "Γ", "least_direct_gap_eV": 0.98, "least_direct_gap_at": "Γ", "band_gap_with_spin_orbit_eV": 0.81, "least_direct_gap_with_spin_orbit_eV": 0.86}, "ground_state": {"method": "r²SCAN+rVV10", "program": "dft", "energy_above_hull_meV_per_atom": 0, "band_gap_eV": 0.59, "band_gap_with_spin_orbit_eV": 0.54, "magnetic_order": "none"}, "notes_on_the_results": {"notes": ["At their nearest, the two edges' k-points lie 0.30 Å⁻¹ apart.", "The remaining notes are on the crystal's structure and ground state.", "Learned potentials relaxed some other structures of this formula and put them higher, and DFT didn't calculate them, so one may still be lower."]}, "run_times": {"this_property": ["HSE06 single point with band energies, 2 runs (24 atoms, 4 k-points): 31 s (bands at 1 k-point) and 39 s (bands at 7 k-points) on 32 vCPUs (AMD EPYC).", "HSE06+SOC single point with band energies (24 atoms, 4 k-points, bands at 1 k-point): 2.9 min on 32 vCPUs (AMD EPYC).", "Together these used 2.2 vCPU-hours."]}}